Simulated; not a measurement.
{"formula": "CsCuZnSe2", "space_group": "Cmme", "property": "relaxed structure and formation energy", "method": {"name": "r²SCAN+rVV10", "program": "dft"}, "notes": ["A learned potential took the relaxation's first steps, and DFT finished it. No distortion of lower symmetry was looked for, except any that an order of spins or orbitals brings, so the crystal may be unstable against one.", "The hull is built from a list of measured and predicted phases of these elements, in the same method. Most of those were relaxed by a learned potential and then loosely by DFT, which in a few left the potential's cell as it was.", "In our tests the cohesive energies of 22 transition metals missed by 0.4 eV per atom on average, and a compound carries its elements' errors in proportion.", "The formation energy is relative to bcc Cs, fcc Cu, hcp Zn and trigonal Se.", "Our list of phases has no other structure of this formula, so none was compared.", "r²SCAN+rVV10 puts Cu's and Ag's filled d levels too high, so such a compound's gap is typically 0.6 to 1.1 eV too narrow, and can close."], "structure": {"cell": {"a": 6.154, "b": 14.004, "c": 6.201}, "sites": [["Cs", "4g", 0, 0.25, 0.2331], ["Cu", "4c", 0, 0, 0], ["Zn", "4b", 0.25, 0, 0.5], ["Se", "8m", 0, 0.1017, 0.7167]], "relaxed_in": "r²SCAN+rVV10", "before_relaxation": {"source": "a calculated one from the Alexandria database", "space_group": "Cmme", "cell": {"a": 6.357, "b": 14.254, "c": 6.351}, "sites": [["Cs", "4g", 0, 0.25, 0.2383], ["Cu", "4c", 0, 0, 0], ["Zn", "4b", 0.25, 0, 0.5], ["Se", "8m", 0, 0.0989, 0.7158]]}}, "values": {"formation_energy_eV_per_atom": -0.852, "energy_above_hull_meV_per_atom": 37, "cohesive_energy_eV_per_atom": 3.25, "band_gap_eV": 2.22, "gap_is_direct": false, "least_direct_gap_eV": 2.28, "density_g_per_cm3": 5.22, "volume_Å3_per_atom": 26.72, "magnetic_order": "none", "dimensions_of_bonding": 3, "is_polar": false, "nearest_neighbours_Å": {"Cu–Se": 2.26, "Zn–Se": 2.49, "Cs–Se": 3.65}, "neighbours": {"Cs": "8 Se (2 at 3.65, 4 at 3.72 and 2 at 3.82 Å) and 2 Cu at 3.79 Å [CsSe₈ cube]", "Cu": "2 Se at 2.26 Å (180° apart)", "Zn": "4 Se at 2.49 Å and 2 Zn at 3.08 Å [ZnSe₄ tetrahedron, angles 104 to 115°]", "Se": "1 Cu at 2.26 Å, 2 Zn at 2.49 Å and 4 Cs (1 at 3.65, 2 at 3.72 and 1 at 3.82 Å)"}, "shortest_distances_of_other_pairs_Å": {"Cu–Cu": 3.08, "Cu–Zn": 3.46}, "lowest_mixture_of_other_formulas": [{"formula": "Cs2Zn3Se4", "space_group": "Ibam", "share_of_atoms": 0.6, "formation_energy_eV_per_atom": -1.108, "structure_is_by_analogy": true}, {"formula": "CsCu2Se2", "space_group": "I4/mmm", "share_of_atoms": 0.333, "formation_energy_eV_per_atom": -0.67, "structure_is_by_analogy": true}, {"formula": "Cu", "share_of_atoms": 0.067}], "energy_above_that_mixture_meV_per_atom": 37}, "notes_on_the_results": {"notes": ["Through its 4 Se, Zn shares edges with 2 Zn. That count leaves out Cs and Cu.", "No moments survive from a start with parallel spins.", "The band gap is indirect, from the zone-boundary point k = (0, 0, 0.5) to the zone-boundary point k = (0, 1, 0). The least direct gap lies at the zone-boundary point k = (0, 1, 0). Here k is in the reciprocal axes of the conventional cell."], "on_the_method": {"known_error": "On compounds with a large volume per atom in our tests, it missed measured formation enthalpies by 0.06 eV per atom and volumes by 1.7% on average. Its competing phases and elements may have used any of our builds. Put on one zero, their energies agreed within 0.13 meV per atom in nine of ten, but about one magnetic run in fifty ended in another state."}}, "run_times": {"relaxation_and_ground_state": ["The learned potential PET-MAD, first guess at the structure, which DFT may not use (10 atoms): 13 s on 4 vCPUs (AMD EPYC).", "r²SCAN+rVV10 single point, 2 runs (10 atoms): 12 s (144 k-points) and 13 s (36 k-points, spin-polarised) on 4 vCPUs (Intel Xeon).", "r²SCAN+rVV10 relaxation (10 atoms, 36 k-points, 6 steps): 18 s on 4 vCPUs (Intel Xeon).", "r²SCAN+rVV10 single point with band energies (10 atoms, 36 k-points, bands at 64 k-points): 14 s on 16 vCPUs (Intel Xeon).", "r²SCAN+rVV10 single point with band energies (10 atoms, 36 k-points, bands at 15 k-points): 13 s on 4 vCPUs (Intel Xeon).", "Together these used 8.3 vCPU-minutes."]}}